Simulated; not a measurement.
{"formula": "Sm2SiO4Te", "space_group": "P2_1/c", "property": "orbital make-up of the electronic states", "method": {"name": "r²SCAN, with Löwdin's projections of the states", "program": "our DFT code", "known_error": "In our tests on 61 crystals, our DFT code and VASP agreed within 0.05 eV on a centre and 1 point on a share nine times in ten, but another choice of orbitals often changes a share by 10 to 60% of itself, and typically moves a centre by 0.1 eV, or by 0.3 for an early metal's d and 0.7 for a metal's p."}, "notes": ["Our DFT code projects the states on free atoms' orbitals, made orthogonal by Löwdin's method, and our own script averages over energy, so counts and shares are approximate.", "A shell's centre is the mean energy of the middle 80% of its filled states, over all its element's atoms, and its marks are the means around their 10% and 90% points. Its count includes its share of the bonds, so a formally empty shell has one too.", "What a shell has below the lowest energy that is counted, as in the 2s bands of N, O and F, is left out, so its count can be short.", "Energies are from the valence-band top, and states are counted down to −12 eV, or −17 for Te 5s. A shell may have gaps between its marks, so its centre is a mean and needn't be a level. Weight in a distant band can pull a mark far out, and the centre too.", "The shares of the highest filled and the lowest empty state are means over any states that are degenerate with them. Those within 0.3 eV can differ, since a flatter band nearby can outweigh that state.", "The rest of the states lies in shells that aren't named, such as most elements' outer s, or in no orbital, as between the atoms. Most metals' empty p shells aren't projected on, so their neighbours' counts and shares take in part of that weight.", "The d shell of Sm is wide enough to take in part of the neighbours' states, so its weight in the filled states can be too high.", "These states are calculated without spin–orbit coupling, which would split Te 5p.", "The remaining notes are on the crystal's structure and ground state.", "A real form can lie above another if it is made at high pressure or temperature. DFT can also misrank two forms, as r²SCAN puts rutile above anatase, and hcp Co above bcc.", "Sm is calculated as trivalent, with its 4f electrons held in the core, so their moment and levels are left out. Its PAW file is pslibrary's, regenerated with an added f projector that was set by agreement with VASP.", "Sm's empty 4f level may really lie below the conduction band, and narrow the gap.", "The gap in r²SCAN is usually too narrow, unless a real 4f level lies inside it.", "With spin–orbit coupling a gap in r²SCAN is usually too narrow, so it needn't be nearer the real one than the gap without.", "The ground state's values with spin–orbit coupling are our DFT code's without it, plus the changes that VASP finds in r²SCAN, since our DFT code can't add it with our PAW files that hold 4f electrons in the core."], "caution": "The crystal's structure or ground state is in some doubt; see the notes after the results.", "values": {"filled_shells": {"Sm 5d": {"electrons_per_atom": 1.4, "centre_eV": -4.38, "lower_mark_eV": -8.2, "upper_mark_eV": -1.3}, "Si 3p": {"electrons_per_atom": 0.8, "centre_eV": -6.6, "lower_mark_eV": -7.3, "upper_mark_eV": -5.2}, "O 2p": {"electrons_per_atom": 5.0, "centre_eV": -4.99, "lower_mark_eV": -7.4, "upper_mark_eV": -3.5}, "Te 5s": {"electrons_per_atom": 1.7, "centre_eV": -10.25, "lower_mark_eV": -10.6, "upper_mark_eV": -9.6}, "Te 5p": {"electrons_per_atom": 4.7, "centre_eV": -1.7, "lower_mark_eV": -3.0, "upper_mark_eV": -0.6}}, "shares_within_0.3_eV_of_the_valence_band_top_percent": {"Te 5p": 83, "Sm 5d": 11, "O 2p": 3, "Te 5s": 1, "the rest": 2}, "shares_within_0.3_eV_of_the_conduction_band_bottom_percent": {"Sm 5d": 84, "O 2p": 5, "Te 5p": 4, "the rest": 7}, "shares_of_the_highest_filled_state_percent": {"Te 5p": 86, "Sm 5d": 9, "O 2p": 2, "Te 5s": 1, "the rest": 1}, "shares_of_the_lowest_empty_state_percent": {"Sm 5d": 84, "O 2p": 5, "Te 5p": 5, "the rest": 6}}, "structure": {"cell": {"a": 9.789, "b": 6.361, "c": 8.643, "beta": 95.06}, "sites": [["Sm", "4e", 0.1056, 0.1525, 0.1946], ["Sm", "4e", 0.3446, 0.6963, 0.3354], ["Si", "4e", 0.1242, 0.6911, 0.0563], ["O", "4e", 0.0217, 0.1935, 0.9226], ["O", "4e", 0.1241, 0.6343, 0.8736], ["O", "4e", 0.1561, 0.5089, 0.1837], ["O", "4e", 0.2476, 0.6367, 0.5905], ["Te", "4e", 0.4083, 0.2147, 0.3816]], "relaxed_in": "r²SCAN", "starting_structure": "a measured one from the Crystallography Open Database"}, "ground_state": {"method": "r²SCAN", "program": "our DFT code", "energy_above_hull_meV_per_atom": 7, "magnetic_order_without_4f_moments": "none"}, "notes_on_the_results": {"notes": ["The remaining notes are on the crystal's structure and ground state.", "The crystal lies 7 meV per atom above another structure of this formula, a measured one (COD 1527015) in space group Pbcm.", "The ground state's band edges weren't searched for again with spin–orbit coupling, so its gap with that may be too wide."]}, "run_times": {"this_property": ["Our DFT code, r²SCAN single point with density of states (32 atoms, 36 k-points, 378-point k-mesh for the density of states): 84 s on 16 vCPUs (AMD EPYC)."]}}